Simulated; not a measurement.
{"formula": "Ti2CTe2", "space_group": "P-3m1", "property": "band gap", "method": {"name": "HSE06, without phonons or spin–orbit coupling", "program": "our DFT code", "known_error": "In our tests HSE06 closed several narrow gaps, of up to 0.3 eV, and an optical one of 0.75 eV. A zero can also be false where the real crystal has a lower symmetry."}, "notes": ["The calculation keeps the crystal's symmetry, so it could miss a gap that needs orbitals or charges to order, or atoms to pair."], "values": {"band_gap_eV": 0.0, "band_gap_with_spin_orbit_eV": null}, "structure": {"cell": {"a": 3.31, "c": 9.965}, "sites": [["Ti", "2d", "1/3", "2/3", 0.1098], ["C", "1a", 0, 0, 0], ["Te", "2d", "1/3", "2/3", 0.6834]], "relaxed_in": "r²SCAN+rVV10", "starting_structure": "a calculated one from the Alexandria database"}, "ground_state": {"method": "r²SCAN+rVV10", "program": "our DFT code", "energy_above_hull_meV_per_atom": 133, "band_gap_eV": 0.0, "band_gap_with_spin_orbit_eV": 0.0, "magnetic_order": "none"}, "repeats": [{"of": "relaxation and ground state", "report": ["Where the record gives no value, any figure that this repeat has for it isn't a value either.", "VASP relaxed Ti₂CTe₂ again in r²SCAN+rVV10, from our DFT code's structure but with its own starting spins, with VASP's own PAW files and energies of the elements. Our DFT code's values are in brackets.", "It has space group P-3m1, with a = 3.309 Å (3.310 Å), c = 9.985 Å (9.965 Å), and no atom shifted by more than 0.004 Å within the cell.", "Formation energy: −0.767 eV per atom (−0.770).", "Volume: 18.94 Å³ per atom (18.91).", "Gap in HSE06: 0.00 eV (0.00).", "Gap in r²SCAN+rVV10: 0.00 eV (0.00)."], "run_times": {"this_calculation": ["The learned potential PET-OMat, finite-difference Hessian to precondition DFT's relaxation, 3 runs (5 atoms): 10 to 12 s each on 4 vCPUs, summing to 33 s.", "Our DFT code, HSE06 single point with band energies (5 atoms, 36 k-points, bands at 3 k-points): 8 s on 16 vCPUs (Intel Xeon)."]}}], "notes_on_the_results": {"notes": ["HSE06 with spin–orbit coupling wasn't run, since so plain a metal would have no gap with it either."]}, "run_times": {"this_property": ["Our DFT code, HSE06 single point with band energies (5 atoms, 192 k-points, bands at 5 k-points): 39 s on 16 vCPUs (Intel Xeon).", "Our DFT code, HSE06 single point (5 atoms, 192 k-points): 18 s on 16 vCPUs (Intel Xeon).", "Together these used 15 vCPU-minutes."]}}